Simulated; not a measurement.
{"formula": "MgSiO3", "space_group": "C2/c", "property": "self-trapping of a carrier as a small polaron", "of": {"carrier": "electron"}, "method": {"name": "r²SCAN supercell at one k-point, searched from several distortions in PBEsol, with the carrier's self-interaction avoided by taking its energy from an orbital of the distorted, neutral cell and its forces from a run with a twentieth of it", "program": "VASP 6.6.1, with our DFT code for the permittivities", "known_error": "In 34 cases in oxides and halides, of which only three were free holes, it agreed with measurement on whether a carrier traps itself."}, "notes": ["A starting distortion around a single atom was calculated for Mg, and for no other element.", "Only a few of the crystal's bonds and sites were distorted, so a trap elsewhere isn't ruled out.", "The remaining notes are on the crystal's structure and ground state.", "The gap in r²SCAN is typically 20 to 30% too narrow, by our tests."], "values": {"trapping_energy_eV": 0.0}, "structure": {"cell": {"a": 10.064, "b": 8.719, "c": 5.309, "beta": 112.5}, "sites": [["Mg", "4e", 0, 0.0976, 0.25], ["Mg", "4e", 0, 0.7378, 0.25], ["Si", "8f", 0.2081, 0.4097, 0.2039], ["O", "8f", 0.1183, 0.0931, 0.6647], ["O", "8f", 0.1222, 0.2521, 0.1579], ["O", "8f", 0.1513, 0.4709, 0.8827]], "relaxed_in": "r²SCAN", "starting_structure": "a calculated one from the Materials Project"}, "ground_state": {"method": "r²SCAN", "program": "our DFT code", "energy_above_hull_meV_per_atom": 7, "magnetic_order": "none"}, "notes_on_the_results": {"notes": ["The supercell has 80 atoms, and its images lie 10.1 Å apart. In that cell, at one mean-value k-point, away from Γ, VASP relaxed three starting distortions with PBEsol, in which none bound the electron, and then the likeliest of them with r²SCAN. In r²SCAN, at that k-point, the undistorted cell's lowest empty orbital is 67% on O, 21% on Mg and 13% on Si, counting only what lies within spheres about the atoms, which would miss much of it if it is s-like.", "No self-trapped electron was found. From the likeliest starting structure it spread too far to count as localised in both functionals, even when the forces that it exerts on the atoms were artificially increased. So the trapping energy is given as 0. A large polaron, wider than the cell, isn't ruled out.", "The remaining notes are on the crystal's structure and ground state.", "The crystal lies 7 meV per atom above another structure of this formula, a measured one (COD 1548551) in space group P2_1/c."]}, "run_times": {"this_property": ["Our DFT code, r²SCAN single point (20 atoms, 45 k-points): 10 s on 4 vCPUs (AMD EPYC 7R43).", "Our DFT code, r²SCAN DFPT Γ-point phonons, permittivity and Born charges with their ground state (20 atoms, 45 k-points, further k-points of its own for the field's response): 2.0 min on 4 vCPUs (Intel Xeon Platinum 8488C).", "pydefect, finite-size charge corrections: 2 s on 4 vCPUs (AMD EPYC)."]}}